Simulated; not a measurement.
{"formula": "GdYFe2O6", "space_group": "Pmc2_1", "property": "refractive index and optical absorption", "method": {"name": "r²SCAN+U by independent particles, moved to HSE06's gap, without excitons, local fields, phonons or spin–orbit coupling", "program": "dft", "known_error": "We have no test on magnets, and in our tests on 54 other crystals with direct gaps over 1.2 eV, it missed the refractive index measured below the gap by 3% on average."}, "notes": ["In a magnet one shift for all transitions is crude, and those within an ion's own shell, which colour many such crystals, are missing. r²SCAN+U misplaces the f levels of Gd, so the transitions from or to them are unreliable.", "The onsets share the error of HSE06's gap. In our tests on 44 magnetic insulators of 3d metals, HSE06 missed the measured gap, mostly an edge of absorption, by 0.7 eV on average, and was usually too wide.", "Coordinates of k are in the reciprocal axes of the conventional cell.", "The remaining notes are on the crystal's structure and ground state.", "In our tests on oxides, the gap in r²SCAN with a U missed measured ones by 0.5 eV on average, and was about as often too wide as too narrow.", "r²SCAN+U can choose the wrong magnetic order, or give one to a crystal that really has none."], "caution": "The crystal's structure or ground state is in some doubt; see the notes after the results.", "values": {"refractive_index_at_long_wavelengths": 2.2, "electronic_permittivity": 4.83, "refractive_index_at_589_nm": 2.28, "refractive_index_at_589_nm_by_polarisation": {"along a": 2.25, "along b": 2.28, "along c": 2.3}, "birefringence_at_long_wavelengths": 0.043, "birefringence_at_589_nm": 0.05, "abbe_number": 19, "onset_of_direct_absorption_at_1_per_μm_eV": 3.73, "onset_above_band_gap_eV": 0.08, "onset_of_direct_absorption_at_10_per_μm_eV": 3.94, "direct_absorption_at_589_nm_per_μm": 0, "efficiency_of_an_ideal_solar_cell_0.5_μm_thick_by_direct_absorption_percent": 0.5}, "structure": {"cell": {"a": 7.656, "b": 5.315, "c": 5.612}, "sites": [["Gd", "2a", 0, 0.2324, 0], ["Y", "2b", 0.5, 0.2679, 0.1332], ["Fe", "4c", 0.252, 0.2493, 0.5657], ["O", "2a", 0, 0.3539, 0.5997], ["O", "2b", 0.5, 0.1375, 0.5241], ["O", "4c", 0.197, 0.056, 0.2619], ["O", "4c", 0.3087, 0.4449, 0.8682]], "relaxed_in": "r²SCAN+U (U = 2.5 eV on Fe)", "starting_structure": "a calculated one from the Materials Project"}, "ground_state": {"method": "r²SCAN+U", "program": "dft", "energy_above_hull_meV_per_atom": 1, "magnetic_order": "antiferromagnetic", "kind_of_order_is_decided_in_this_method": false}, "notes_on_the_results": {"notes": ["Every transition is moved up by 0.96 eV, which makes the least direct gap 3.65 eV, as in HSE06. That is also its band gap.", "The transition across r²SCAN+U's least direct gap, at the zone-boundary point k = (0.5, 0.5, 0), is weak: its Kane energy 2|p|²/m is 0.15 eV, as a mean over polarisations (0.42 along a, 0.02 along b and 0.00 along c). The first transition at that point whose mean Kane energy is 1 eV or more lies 1.26 eV higher.", "Some polarisation reaches 1 per μm at 3.68 eV, and at 3.86 eV all of them do, a spread of 0.17 eV. By axis, it is first reached at 3.68 eV along a, 3.86 eV along b and 3.73 eV along c.", "Up to 11 eV, the mean ε₂, smoothed by 0.1 eV, has peaks of 3.3 at 4.1 eV, 7.8 at 5.1 eV and 5.4 at 9.0 eV.", "The remaining notes are on the crystal's structure and ground state.", "The magnetic order is undecided, since the lowest states are too close to rank with confidence."]}, "run_times": {"this_property": ["HSE06 single point (20 atoms, 32 k-points, spin-polarised): 80 s on 16 vCPUs (Intel Xeon).", "r²SCAN+U single point with independent-particle optics (20 atoms, 160 k-points, 204 bands, k·p interpolation between the k-points, spin-polarised): 5.4 min on 16 vCPUs (Intel Xeon).", "r²SCAN+U single point with independent-particle optics (20 atoms, 160 k-points, 1 k-point for the optics, 84 empty bands, spin-polarised): 6.4 min on 16 vCPUs (Intel Xeon).", "Together these used 3.5 vCPU-hours."]}}